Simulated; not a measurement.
{"formula": "PdTe", "space_group": "P6_3/mmc", "property": "electric field gradients and quadrupole couplings", "method": {"name": "r²SCAN", "program": "dft", "known_error": "In our tests on 74 crystals, 83 quadrupole couplings of various elements lay typically 10% from the measured ones, and within 25% four times in five, though small ones can be far off."}, "notes": ["The gradients are for atoms at rest. Vzz is the tensor's principal value of largest size.", "Spin–orbit coupling is left out, which can move the gradients at and beside Te. In our tests it moved some heavy elements' by next to nothing, and Bi's in Bi₂Se₃ by over half."], "caution": "Some of these results are doubtful; see the notes after them.", "structure": {"cell": {"a": 4.183, "c": 5.739}, "sites": [["Pd", "2a", 0, 0, 0], ["Te", "2c", "1/3", "2/3", 0.25]], "relaxed_in": "r²SCAN", "starting_structure": "a measured one from the Crystallography Open Database"}, "values": {"sites": {"Pd": {"Vzz_1e21_V_per_m2": null}, "Te": {"Vzz_1e21_V_per_m2": 1.79, "asymmetry": 0.0, "Vzz_axis": "along c"}}}, "ground_state": {"method": "r²SCAN", "program": "dft", "energy_above_hull_meV_per_atom": 23, "magnetic_order": "none"}, "notes_on_the_results": {"notes": ["In 10²¹ V/m², Vzz comes out as −2.75 (asymmetry 0.00) at Pd. That isn't given as a value, since it's what is left of large parts that cancel, on which our codes have disagreed.", "At Te, a coarser mesh of k-points changes the gradient by 7%.", "By Löwdin's projections, Te's p orbital along the axis of Vzz holds 1.37 electrons, and the two across it 1.38 each on average. These counts move charge from anions to cations, so they compare only between sites with like neighbours, and to about 0.03 electron. So small an imbalance says little about the gradient.", "The remaining notes are on the crystal's structure and ground state.", "Learned potentials relaxed some other structures of this formula and put them higher, and DFT didn't calculate them, so one may still be lower."]}, "run_times": {"this_property": ["r²SCAN single point with electric field gradients (4 atoms, 14,580 k-points): 13 s on 16 vCPUs (AMD EPYC).", "r²SCAN single point with electric field gradients (4 atoms, 5,600 k-points): 10 s on 4 vCPUs (AMD EPYC).", "r²SCAN single point (4 atoms, 3,072 k-points): 9 s on 4 vCPUs (AMD EPYC).", "Together these used 4.7 vCPU-minutes."]}}